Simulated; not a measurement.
{"formula": "MnO(SeO4)", "space_group": "C2/c", "property": "effective masses", "method": {"name": "r²SCAN+U without spin–orbit coupling or phonons, as the bare bands' conductivity masses, averaged over each edge's carriers at 300 K", "program": "The DFT code and BoltzTraP2 26.3.1", "known_error": "We have no test on magnets, whose masses depend strongly on the functional and the U."}, "notes": ["A carrier's mass is the harmonic mean over directions.", "The distance to the next band is the least at one k-point, among the states within 0.1 eV of the edge.", "The moments are held in their order, which a real crystal may have lost at 300 K. Another order, even of nearly the same energy, can halve or double a heavy mass.", "These masses can depend strongly on the U, and with the same U two codes differed by a quarter in one of our tests. Real carriers in such a crystal may hop as small polarons, which are left out.", "Coordinates of k are in the reciprocal axes of the conventional cell.", "The remaining notes are on the crystal's structure and ground state.", "In our tests on oxides, the gap in r²SCAN with a U missed measured ones by 0.5 eV on average, and was about as often too wide as too narrow.", "r²SCAN+U can choose the wrong magnetic order, or give one to a crystal that really has none."], "caution": "Some of these results are doubtful; see the notes after them.", "values": {"electron_mass_mₑ": 1.8, "electron_masses_by_direction_mₑ": {"along b": 1.3, "normal to the bc plane": 1.3, "along c": 6.9}, "electron_density_of_states_mass_mₑ": 3.5, "effective_density_of_conduction_states_at_300_K_per_cm3": 1.7e+20, "conduction_bottom_at": "zone-boundary point k = (0, 1, 0)", "distance_to_the_next_conduction_band_of_its_spin_eV": 0.98, "hole_mass_mₑ": 2.0, "hole_masses_by_direction_mₑ": {"at 4° from c": 0.79, "along b": 7.9, "at 4° from the normal to the bc plane": 12}, "hole_density_of_states_mass_mₑ": 8.0, "effective_density_of_valence_states_at_300_K_per_cm3": 5.7e+20, "valence_top_at": "near k = (0.6, 0.07, −0.5)", "distance_to_the_next_valence_band_of_its_spin_eV": 0.02}, "structure": {"cell": {"a": 6.434, "b": 8.359, "c": 6.822, "beta": 113.72}, "sites": [["Mn", "4a", 0, 0, 0], ["Se", "4e", 0, 0.3172, 0.25], ["O", "4e", 0, 0.9349, 0.25], ["O", "8f", 0.118, 0.2091, 0.1193], ["O", "8f", 0.1895, 0.4323, 0.4322]], "relaxed_in": "r²SCAN+U (U = 1.7 eV on Mn)", "starting_structure": "a calculated one from the Materials Project"}, "ground_state": {"method": "r²SCAN+U", "program": "dft", "energy_above_hull_meV_per_atom": 108, "magnetic_order": "antiferromagnetic"}, "notes_on_the_results": {"notes": ["The gap of these bands, 0.85 eV, is well under HSE06's, 1.91, but HSE06 can overstate the gaps of such compounds, so either may be the nearer."]}, "run_times": {"this_property": ["r²SCAN+U single point with band energies, 6 runs (14 atoms, 245 k-points, spin-polarised): from 15 s (bands at 1 k-point) to 37 s (bands at 320 k-points) on 16 vCPUs (AMD EPYC), summing to 2.8 min.", "BoltzTraP2, band interpolation and Boltzmann transport (14 atoms, 6 bands, 678 irreducible k-points): 15 s on 4 vCPUs (AMD EPYC).", "Together these used 46 vCPU-minutes."]}}